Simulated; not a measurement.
{"formula": "CeCu2Si2", "space_group": "I4/mmm", "property": "the elastic constants, and the bulk, shear and Young's moduli", "method": {"name": "small strains, starting from the crystal as relaxed in PBEsol", "program": "our DFT code", "run_in": "PBEsol", "as_run": ["Our DFT code strained the relaxed crystal, in PBEsol."], "in_general": "The cell is strained slightly along each independent direction, its atoms are relaxed, and the elastic constants are read from the stresses, in the ground state's own method and magnetic order. The moduli are Hill's means for a dense polycrystal at 0 K. They say how a perfect crystal gives at first, and nothing of when it yields or breaks. Our DFT code, VASP or ABINIT gives the forces and stresses, and our own scripts fit the constants to them. Outside our DFT code they also relax the atoms, and they correct VASP's stress for its cutoff."}, "notes": ["Our DFT code strained the relaxed crystal, in PBEsol."], "structure": {"cell": {"a": 4.032, "c": 9.701}, "sites": [["Ce", "2a", 0, 0, 0], ["Cu", "4d", 0, 0.5, 0.25], ["Si", "4e", 0, 0, 0.3787]], "relaxed_in": "PBEsol", "starting_structure": "a measured one from the Crystallography Open Database"}, "values": {"bulk_modulus_in_GPa": 129, "shear_modulus_in_GPa": 80, "Young's_modulus_in_GPa": 199}, "notes_on_the_results": {"notes": ["Elastic constants in GPa (atoms relaxed under strains of about 2%, x along a and y in the plane of a and b): C₁₁ = 231, C₁₂ = 59.1, C₁₃ = 93.7, C₃₃ = 211, C₄₄ = 96.5, C₆₆ = 73.6.", "A polycrystal, by Hill's mean: bulk modulus 129 GPa, shear modulus 80.1 GPa, Young's modulus 199 GPa, Poisson's ratio 0.24."]}, "run_times": {"this_calculation": ["Our DFT code, PBEsol relaxation in a fixed cell for the elastic constants, 4 runs (5 atoms, 17×17×17 k-mesh): from 37 s (3 steps) to 87 s (5 steps) on 16 vCPUs, summing to 4.2 min."]}}